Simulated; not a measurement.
{"formula": "Th3N4", "space_group": "R-3m", "property": "Seebeck coefficient against doping and temperature", "of": {"carriers": "holes"}, "method": {"name": "Boltzmann equation at a constant relaxation time, on HSE06's bands with spin–orbit coupling, as our own script fitted them to its levels and r²SCAN's", "program": "The DFT code and BoltzTraP2 26.3.1", "known_error": "In our only tests with gaps over 1 eV in r²SCAN, on three oxides and TiCoSb, whose gaps reach 2.2 eV, it fell short of all 14 measured coefficients, typically by a third. Our checks add no k-points between the lines that a note describes, so a value can occasionally be off by several times what they show, above all where many bands cross near an edge, as in a supercell."}, "notes": ["Each mass is that of one parabolic band with as many holes and the same conductivity or Seebeck coefficient.", "While one sign of carrier conducts, the coefficient depends on how the relaxation time changes with energy, and not on its length. The second set of values has scattering in proportion to the density of states, which in doped crystals missed measurements by more, nearly always falling short, and sometimes had the wrong sign.", "The highest power factor is sought among the dopings of 10¹⁷ to 10²¹ per cm³ that give the coefficient the carriers' own sign, and leave the Fermi level within 0.5 eV of the gap.", "Doping only moves the Fermi level in the static crystal's bands, which is crude at 10²¹ per cm³. Phonon drag and polarons are left out, and whether the crystal can be so doped or so heated isn't calculated.", "The remaining notes are on the crystal's structure and ground state.", "The gap in r²SCAN is typically 20 to 30% too narrow, by our tests."], "caution": "Some of these results are doubtful; see the notes after them.", "structure": {"cell": {"a": 3.874, "c": 27.468}, "sites": [["Th", "3a", 0, 0, 0], ["Th", "6c", 0, 0, 0.2219], ["N", "6c", 0, 0, 0.1325], ["N", "6c", 0, 0, 0.377]], "relaxed_in": "r²SCAN", "starting_structure": "a measured one from the Crystallography Open Database"}, "values": {"net_doping_per_cm3": [1e+18, 1e+19, 1e+20, 1e+21], "seebeck_coefficient_microvolt_per_K": {"300 K": [627, 429, 231, 53], "600 K": [686, 488, 290, 99], "900 K": [721, 523, 325, 130]}, "seebeck_coefficient_with_scattering_by_density_of_states_microvolt_per_K": {"300 K": [626, 428, 230, 50], "600 K": [683, 485, 286, 94], "900 K": [714, 516, 317, 119]}, "seebeck_coefficient_by_axis_microvolt_per_K": {"a": {"300 K": [627, 429, 231, 53], "600 K": [686, 488, 289, 99], "900 K": [721, 522, 324, 129]}, "c": {"300 K": [null, null, null, null], "600 K": [null, null, null, null], "900 K": [null, null, null, null]}}, "conductivity_over_relaxation_time_1e18_per_ohm_m_s": {"300 K": [0.023, 0.23, 2.3, 22], "600 K": [0.023, 0.23, 2.3, 22], "900 K": [0.022, 0.22, 2.2, 22]}, "conductivity_over_relaxation_time_by_axis_1e18_per_ohm_m_s": {"a": {"300 K": [0.034, 0.34, 3.4, 33], "600 K": [0.034, 0.34, 3.4, 33], "900 K": [0.033, 0.33, 3.3, 32]}, "c": {"300 K": [null, null, null, null], "600 K": [null, null, null, null], "900 K": [null, null, null, null]}}, "fermi_level_below_the_valence_band_top_eV": {"300 K": [-0.14, -0.08, -0.01, 0.13], "600 K": [-0.31, -0.19, -0.06, 0.13], "900 K": [-0.5, -0.32, -0.13, 0.11]}, "conductivity_mass_in_electron_masses": {"300 K": [1.2, 1.2, 1.2, 1.3], "600 K": [1.2, 1.2, 1.2, 1.3], "900 K": [1.3, 1.3, 1.3, 1.3]}, "seebeck_mass_in_electron_masses": {"300 K": [2.8, 2.8, 2.7, 1.8], "600 K": [2.2, 2.2, 2.2, 1.8], "900 K": [1.9, 1.9, 1.9, 1.7]}, "highest_power_factor_over_relaxation_time_1e10_W_per_m_K2_s": {"300 K": 14, "600 K": 26, "900 K": 39}, "doping_at_that_power_factor_per_cm3": {"300 K": 2e+20, "600 K": 4e+20, "900 K": 6e+20}, "seebeck_coefficient_at_that_power_factor_microvolt_per_K": {"300 K": 169, "600 K": 168, "900 K": 171}, "gap_of_these_bands_eV": 2.28}, "ground_state": {"method": "r²SCAN", "program": "dft", "energy_above_hull_meV_per_atom": 0, "magnetic_order": "none"}, "notes_on_the_results": {"notes": ["The bands are r²SCAN's, corrected by a fit to HSE06's own levels at 56 k-points. Near the edges the fit misses a point that is left out of it by about 4 meV, on average.", "The bands have a gap of 2.28 eV, against a gap of 1.69 eV in r²SCAN with spin–orbit coupling. HSE06 places f bands only roughly, so these results would be unreliable if the narrow f bands of Th lay near a band edge, which this calculation doesn't tell.", "Within 0.3 eV of their top, the valence bands have maxima at a point near k = (0.32, 0.33, 1.05) (2 valleys). Here k is in the reciprocal axes of the conventional cell. Valleys with a barrier of under 15 meV between them count as one. Where two bands cross, the interpolation can make the crossing look like a valley.", "The sums count the calculated bands' states within 1.2 eV of the band edges, with BoltzTraP2's limit on the Fermi function's argument (fd._FD_XMAX) set to 60. For the second set, our script finds the mean squared velocity at each energy in bins of 0.005 meV, on up to eight randomly shifted k-meshes.", "BoltzTraP2 interpolated the bands from 642 k-points that symmetry leaves distinct, and misses further points near the edges by about 1 meV. The crystal's lattice planes lie up to 9.2 Å apart, so each k-point near a band edge was put on a line of 12 across the zone, at right angles to those planes. As a check, the sums were repeated with lines of half as many, and with a Fourier series that is smoother from one line to the next, each time with other random shifts. That changes the given tables of Seebeck coefficients and conductivities by 1% or less, with a coefficient's size taken as at least 86 μV/K and at most 500. The values along an axis are null wherever it conducts under 2% as well as the best, since the fit's errors of a few meV can exceed the bands' own dispersion along it.", "The values without an axis are for grains of all orientations side by side. It can conduct under 5% as well along c as it does at best, so the coefficient there is of little use."]}, "run_times": {"this_property": ["r²SCAN+SOC single point with band energies, 2 runs (7 atoms, 100 k-points): 11 s (bands at 49 k-points) and 21 s (bands at 157 k-points) on 16 vCPUs (AMD EPYC).", "r²SCAN+SOC single point with band energies, 3 runs (7 atoms, 100 k-points): from 11 s (bands at 4 k-points) to 15 s (bands at 24 k-points) on 4 vCPUs (AMD EPYC), summing to 38 s.", "Gaussian-process model of a hybrid's correction to the bands, 3 runs: 1 s each on 4 vCPUs, summing to 3 s.", "HSE06+SOC single point with band energies, 2 runs (7 atoms, 49 k-points, light settings): 59 s (bands at 20 k-points) and 72 s (bands at 28 k-points) on 16 vCPUs (AMD EPYC).", "r²SCAN+SOC single point with band energies, 3 runs (7 atoms, 100 k-points): from 20 s (bands at 152 k-points) to 30 s (bands at 153 k-points) on 16 vCPUs (Intel Xeon), summing to 77 s.", "BoltzTraP2, band interpolation and Boltzmann transport, 3 runs (7 atoms, 8 bands): from 23 s to 27 s (both of those: 642 irreducible k-points) on 4 vCPUs (AMD EPYC), summing to 74 s.", "BoltzTraP2, band interpolation and search for valleys (7 atoms, 8 bands, 190 irreducible k-points): 6 s on 4 vCPUs (AMD EPYC).", "Together these used 72 vCPU-minutes."]}}